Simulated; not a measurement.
{"formula": "C18H14BrN3O2S", "space_group": "P-1", "property": "effective masses", "method": {"name": "r²SCAN+rVV10 without spin–orbit coupling or phonons, as the bare bands' conductivity masses, averaged over each edge's carriers at 300 K", "program": "The DFT code and BoltzTraP2 26.3.1"}, "notes": ["A carrier's mass is the harmonic mean over directions.", "The distance to the next band is the least at one k-point, among the states within 0.1 eV of the edge.", "Values are capped at 50 mₑ. A heavier mass is only rough, and the interpolation's noise can make it far too light.", "Coordinates of k are in the reciprocal axes of the conventional cell.", "The remaining notes are on the crystal's structure and ground state.", "In a crystal of molecules, the gap in r²SCAN+rVV10 was typically 35 to 45% narrower than by G₀W₀ in our tests."], "values": {"electron_mass_mₑ": 7.0, "electron_masses_by_direction_mₑ": {"at 14° from [101]": 3.5, "at 29° from the normal to the bc plane": 7.1, "normal to the ac plane": "over 50"}, "electron_density_of_states_mass_mₑ": 6.8, "effective_density_of_conduction_states_at_300_K_per_cm3": 4.5e+20, "conduction_bottom_at": "zone-boundary point k = (0.5, 0.5, 0.5)", "distance_to_the_next_conduction_band_eV": 0.01, "hole_mass_mₑ": 6.0, "hole_masses_by_direction_mₑ": {"at 8° from [1−1−1]": 2.6, "at 7° from a": 12, "at 24° from the normal to the ac plane": 38}, "hole_density_of_states_mass_mₑ": 7.1, "effective_density_of_valence_states_at_300_K_per_cm3": 4.7e+20, "valence_top_at": "zone-boundary point k = (0.5, 0.5, 0)", "distance_to_the_next_valence_band_eV": 0.0}, "structure": {"cell": {"a": 4.985, "b": 9.496, "c": 17.906, "alpha": 84.08, "beta": 82.02, "gamma": 88.69}, "sites": [["C", "2i", 0.0152, 0.3745, 0.3172], ["C", "2i", 0.0542, 0.5534, 0.6194], ["C", "2i", 0.1327, 0.6003, 0.7431], ["C", "2i", 0.178, 0.0764, 0.7022], ["C", "2i", 0.201, 0.137, 0.7711], ["C", "2i", 0.2164, 0.9587, 0.59], ["C", "2i", 0.2699, 0.4574, 0.6166], ["C", "2i", 0.2813, 0.2841, 0.9076], ["C", "2i", 0.3136, 0.8276, 0.0106], ["C", "2i", 0.3291, 0.3424, 0.9721], ["C", "2i", 0.3521, 0.5082, 0.7403], ["C", "2i", 0.3595, 0.8858, 0.0755], ["C", "2i", 0.3937, 0.1018, 0.8158], ["C", "2i", 0.422, 0.4356, 0.6765], ["C", "2i", 0.4359, 0.1679, 0.8826], ["C", "2i", 0.463, 0.7042, 0.4534], ["C", "2i", 0.4668, 0.7814, 0.5228], ["C", "2i", 0.4693, 0.7134, 0.9864], ["H", "2i", 0.0615, 0.4279, 0.4277], ["H", "2i", 0.0539, 0.2205, 0.7833], ["H", "2i", 0.1845, 0.3011, 0.3153], ["H", "2i", 0.1221, 0.3285, 0.8766], ["H", "2i", 0.1431, 0.8993, 0.4867], ["H", "2i", 0.1566, 0.8717, 0.9786], ["H", "2i", 0.2079, 0.4316, 0.9909], ["H", "2i", 0.239, 0.9755, 0.0943], ["H", "2i", 0.2698, 0.6482, 0.4582], ["H", "2i", 0.4055, 0.6358, 0.3251], ["H", "2i", 0.4349, 0.6681, 0.9355], ["H", "2i", 0.4699, 0.492, 0.787], ["H", "2i", 0.4709, 0.7821, 0.4034], ["H", "2i", 0.4628, 0.9823, 0.1991], ["O", "2i", 0.3155, 0.3899, 0.5522], ["O", "2i", 0.3705, 0.2395, 0.4324], ["N", "2i", 0.0047, 0.1245, 0.6564], ["N", "2i", 0.0283, 0.0581, 0.5925], ["N", "2i", 0.2637, 0.88, 0.5302], ["S", "2i", 0.3875, 0.9401, 0.6679], ["Br", "2i", 0.0246, 0.6945, 0.8317]], "relaxed_in": "r²SCAN+rVV10", "starting_structure": "a measured one from the Crystallography Open Database"}, "ground_state": {"method": "r²SCAN+rVV10", "program": "dft", "energy_above_hull_meV_per_atom": 289, "magnetic_order": "none"}, "notes_on_the_results": {"notes": ["Electrons, whose edge lies at the zone-boundary point k = (0.5, 0.5, 0.5): 3.50 mₑ at 14° from [101], 7.12 at 29° from the normal to the bc plane and 260 normal to the ac plane, with a harmonic mean of 6.98. Their density-of-states mass, with all bands and valleys, is 6.82 mₑ. At the edge's own wavevector, the next band lies 0.09 eV higher. Among the states within 0.1 eV of the edge, that vertical distance falls to about 0.01 eV.", "The remaining notes are on the crystal's structure and ground state.", "Its volume ends 7% smaller than in the measured structure from which it began. The calculation leaves out thermal and zero-point expansion."], "on_the_method": {"known_error": "We have no test on crystals of molecules or on bands as narrow as its electrons' and holes', whose masses depend strongly on the functional, and whose real carriers often hop as small polarons."}}, "run_times": {"this_property": ["r²SCAN+rVV10 single point with band energies, 6 runs (78 atoms, 18 k-points): from 14 s (bands at 1 k-point) to 2.7 min (bands at 320 k-points) on 16 vCPUs, summing to 6.8 min.", "BoltzTraP2, band interpolation and Boltzmann transport (78 atoms, 6 bands, 556 irreducible k-points): 5 s on 4 vCPUs (Intel Xeon).", "Together these used 1.8 vCPU-hours."]}}